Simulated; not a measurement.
{"material": "amorphous SiO₂/largely crystalline HfO₂ with an oxide layer of 50% Ge and 50% Lu, at 10.9×10¹⁴ cations/cm²", "family": "thinner and thicker dipole layers between amorphous silica and largely crystalline hafnia", "design": {"dopant": "Ge", "codopant": "Lu", "share": 50, "cations": 12}, "added_cations_1e14_per_cm2": {"Ge": 5.44, "Lu": 5.44}, "method": "Learned potentials made this structure. NEP89 quenched the two films, and PET-MAD relaxed them, and then, with every mass set to 25 u, melted the middle of the stack at 5000 K, held it at 3200 K for 4.5 ps, cooled it to 1400 K in 9 ps and then to 100 K, and relaxed it. r²SCAN at 500 eV (PAW, Γ point, dipole correction) then relaxed it for up to 12 steps, towards 0.12 eV/Å. Atoms tagged 0 stayed where the potentials put them, and those tagged 2 moved as one body. The undoped stacks' and crystalline oxides' values were calculated beforehand in the DFT code, with the same PAW files. A threshold shift is the vacuum step of a blank, which is the same stack with a layer of HfO₂, less this stack's. The blank's layer has as many cations as this one. What HSE06 adds to the blank is taken from a blank with eight. No cell was tested for whether bonds still join the silica to the hafnia.", "check_against_measurements": "At this dose the method failed its check. With La, Al and Y, mean shifts from the blank were 0.37 V off, where predicting no shift gives 0.29, though the three came out in the measured order. From the stack with no layer, which wasn't the check's zero, they were 0.20 V off. The measured values were interpolated or scaled from other doses, and the other elements and quantities are unchecked at this one. No measured shift was compared for Ge. No measured shift was compared for Lu.", "limits": "There is no silicon channel, gate metal or fixed charge, and the layer was put at the interface by hand. The potentials have no explicit long-range electrostatics. PET-MAD's energies favour large dipoles more than r²SCAN's do, so it probably exaggerates differences between layers. The slab's free faces can set its gap. The melt's height is fixed by an assumed volume for each oxide, which the added thickness mostly repeats.", "note": "This is one small glass. Its step scatters from glass to glass by 0.6 to 1.2 V, depending on the layer, so only the mean of many is a prediction. A state's shares are as the DFT code divides it among the atoms, and another division would give other shares.", "zero_of_the_shifts": "The blank only adds HfO₂ to HfO₂, which should shift nothing, yet its vacuum step lies 0.41 ± 0.05 V from that of the stack with no layer, for an unknown cause. So the zero of these shifts is unsure by about that much, and those from the blank were mostly more negative than the measured ones. This layer's mean shift is negative from the blank and positive from the stack with no layer, so the calculation doesn't show which way it moves a threshold.", "threshold_shift_of_all_cells_V": {"mean": -0.181, "standard_error": 0.082, "cells": 127, "mean_from_the_stack_with_no_layer": 0.219}, "r2SCAN": {"vacuum_step_hafnia_less_silica_eV": -2.627, "slab_gap_eV": 3.626, "highest_filled_state_shares": {"Si": 0.01, "O": 0.9, "Hf": 0.01, "Ge": 0.01, "Lu": 0.06}, "lowest_empty_state_shares": {"Si": 0.0, "O": 0.39, "Hf": 0.61, "Ge": 0.0, "Lu": 0.0}, "threshold_shift_V": 1.123, "largest_force_left_eV_per_angstrom": 0.064, "dopants": {"Ge": {"effective_coordination_number": 4.45, "oxygen_bond_angstrom": 1.798, "share_of_its_oxygens_on_Si": 0.08, "share_of_its_oxygens_on_Hf": 0.54}, "Lu": {"effective_coordination_number": 5.91, "oxygen_bond_angstrom": 2.242, "share_of_its_oxygens_on_Si": 0.25, "share_of_its_oxygens_on_Hf": 0.42}}, "Si_O_Si_bridges": 44, "oxygens_on_one_Si": 8, "O_O_bonds": 0}, "structure_from_the_learned_potentials": {"cell_angstrom": [10.5, 10.5, 30.0], "elements": "Si O O Si O O Si O O O O O O O O O O O Si Si O Si O O O O Si Si O O Si O O Si Si O Si O Si Si O O O O Si Si O O O O O O O Si Si O O O Si Si Si O O Si O O O Si O O O Si O O O O Hf O O O O Hf O O O O Hf O O O O O O Hf O Hf O O Hf O O O O Hf Hf Hf Hf Hf O Hf Hf Hf Hf O Hf Hf Hf O Hf O O O O Hf O Hf O O O O O O O O O O Hf O O Hf O Hf O O O O O O Ge Ge O O O O O Ge Lu Lu O O O O O Lu Ge Lu Lu O Lu O O O O O O Ge Ge", "tags": "001001101000110110010000100110111011001001111000011011011100100101110101111211211112112222121222212212221121211121221122111221112212122211222112111111111111111111111111111111111", "positions_angstrom": [[9.808, 4.388, 5.975], [6.827, 3.411, 7.769], [8.857, 5.467, 14.886], [0.954, 9.727, 6.422], [6.502, 7.398, 5.426], [4.924, 6.709, 9.834], [2.973, 4.488, 9.144], [2.878, 5.903, 8.331], [8.66, 7.59, 9.764], [0.759, 0.532, 5.437], [5.803, 4.938, 5.978], [9.678, 7.114, 7.43], [5.863, 2.771, 12.111], [4.514, 0.63, 11.427], [9.866, 4.404, 7.59], [2.989, 8.289, 9.232], [5.2, 1.703, 15.667], [4.779, 7.23, 7.264], [6.358, 0.833, 6.41], [8.751, 0.466, 11.226], [8.28, 4.0, 5.581], [10.03, 7.358, 5.867], [0.396, 3.266, 5.482], [7.738, 0.859, 7.309], [6.359, 4.39, 10.101], [0.888, 8.255, 5.741], [6.811, 3.658, 6.172], [9.947, 7.05, 10.654], [2.399, 9.795, 11.25], [4.859, 0.7, 7.127], [0.001, 4.386, 9.091], [1.766, 2.62, 14.89], [9.274, 1.878, 11.917], [3.263, 0.778, 7.561], [5.814, 3.346, 9.001], [3.318, 4.81, 10.71], [3.914, 7.117, 8.607], [10.159, 9.804, 7.444], [5.873, 1.414, 11.191], [6.037, 6.415, 6.622], [4.265, 3.652, 8.588], [7.582, 1.791, 16.867], [5.939, 1.871, 9.632], [1.523, 3.796, 8.996], [4.237, 6.074, 11.18], [0.844, 1.93, 6.287], [7.196, 6.24, 7.78], [6.655, 10.052, 5.429], [10.175, 5.834, 5.3], [2.112, 1.812, 11.548], [0.064, 5.843, 9.777], [2.39, 1.992, 6.85], [0.737, 8.003, 10.772], [3.01, 0.731, 10.807], [7.415, 8.677, 5.824], [9.435, 9.965, 12.289], [9.617, 3.613, 10.208], [3.131, 0.895, 9.176], [9.21, 0.554, 7.956], [8.287, 7.394, 8.199], [6.497, 0.881, 16.058], [6.299, 2.237, 5.566], [8.869, 8.301, 5.179], [2.326, 8.293, 10.744], [10.222, 1.77, 7.487], [7.935, 4.297, 12.196], [7.138, 0.449, 11.438], [6.386, 4.257, 11.714], [7.6, 8.695, 7.466], [9.083, 0.425, 9.605], [2.43, 9.941, 7.09], [9.33, 3.517, 11.82], [4.944, 3.272, 19.829], [9.158, 7.908, 17.464], [6.154, 4.988, 17.766], [6.279, 9.094, 24.809], [3.357, 2.375, 16.063], [4.674, 6.772, 15.895], [2.78, 9.097, 24.811], [1.078, 5.11, 19.36], [9.752, 5.54, 21.159], [9.79, 9.292, 18.721], [9.736, 10.367, 16.881], [4.525, 6.691, 22.807], [2.808, 5.645, 21.153], [4.255, 8.118, 18.658], [4.523, 2.693, 24.383], [9.777, 6.655, 24.768], [1.027, 9.416, 22.998], [2.777, 3.842, 24.821], [7.67, 3.157, 19.61], [6.274, 1.4, 24.754], [10.075, 2.87, 17.398], [2.777, 0.031, 23.278], [1.019, 1.445, 22.798], [6.279, 0.032, 23.281], [4.523, 1.441, 22.798], [1.641, 5.661, 15.344], [9.778, 0.035, 23.284], [9.779, 9.099, 24.816], [10.023, 2.567, 20.199], [4.528, 9.414, 22.992], [8.027, 1.444, 22.802], [4.529, 7.947, 24.388], [1.035, 1.305, 20.686], [8.16, 1.379, 20.6], [1.024, 2.693, 24.388], [3.042, 4.331, 19.313], [6.272, 3.842, 24.811], [0.976, 6.82, 20.568], [8.059, 6.79, 20.736], [9.753, 4.232, 19.002], [8.03, 7.948, 24.388], [6.552, 5.297, 21.102], [6.275, 5.282, 23.287], [2.776, 5.283, 23.294], [4.257, 7.234, 20.808], [4.691, 5.783, 19.492], [1.028, 7.949, 24.393], [9.775, 1.403, 24.759], [6.288, 8.029, 20.476], [2.774, 0.295, 21.25], [9.762, 0.242, 21.182], [9.777, 5.285, 23.294], [8.03, 6.693, 22.806], [2.612, 9.42, 18.335], [1.034, 0.021, 19.088], [2.227, 8.495, 16.488], [8.028, 4.167, 23.001], [8.031, 9.416, 22.996], [2.561, 8.167, 20.691], [2.777, 6.654, 24.764], [7.978, 10.294, 19.217], [2.773, 1.4, 24.749], [1.026, 4.169, 23.006], [6.28, 6.652, 24.759], [6.052, 9.424, 18.902], [4.358, 0.072, 19.185], [4.522, 4.164, 22.996], [8.025, 2.696, 24.388], [9.774, 3.844, 24.82], [4.328, 1.468, 20.665], [2.542, 2.687, 20.462], [1.023, 6.696, 22.81], [9.639, 1.75, 14.882], [4.072, 4.114, 15.289], [3.244, 5.745, 17.595], [5.988, 10.116, 17.014], [8.989, 6.872, 13.844], [4.951, 6.53, 17.767], [3.2, 7.24, 11.687], [10.204, 7.875, 14.685], [6.252, 0.651, 21.035], [7.214, 10.483, 14.9], [1.05, 7.96, 18.659], [9.31, 1.534, 16.594], [9.308, 9.855, 14.419], [0.073, 4.024, 15.247], [5.404, 5.503, 12.197], [9.636, 8.02, 20.392], [2.862, 3.12, 17.781], [6.418, 7.646, 17.572], [4.08, 9.419, 14.552], [0.852, 1.665, 13.181], [3.324, 5.543, 15.79], [0.557, 7.13, 16.591], [8.004, 6.17, 16.94], [1.204, 10.302, 14.329], [5.866, 8.649, 15.297], [10.439, 3.791, 12.969], [7.593, 7.861, 14.28], [9.387, 6.677, 12.137], [8.209, 5.646, 19.077], [2.826, 0.362, 16.731], [9.983, 5.298, 17.195], [2.564, 9.78, 15.273], [6.337, 4.38, 19.518]]}, "structure_after_r2SCAN": {"cell_angstrom": [10.5, 10.5, 30.0], "elements": "Si O O Si O O Si O O O O O O O O O O O Si Si O Si O O O O Si Si O O Si O O Si Si O Si O Si Si O O O O Si Si O O O O O O O Si Si O O O Si Si Si O O Si O O O Si O O O Si O O O O Hf O O O O Hf O O O O Hf O O O O O O Hf O Hf O O Hf O O O O Hf Hf Hf Hf Hf O Hf Hf Hf Hf O Hf Hf Hf O Hf O O O O Hf O Hf O O O O O O O O O O Hf O O Hf O Hf O O O O O O Ge Ge O O O O O Ge Lu Lu O O O O O Lu Ge Lu Lu O Lu O O O O O O Ge Ge", "tags": "001001101000110110010000100110111011001001111000011011011100100101110101111211211112112222121222212212221121211121221122111221112212122211222112111111111111111111111111111111111", "positions_angstrom": [[9.808, 4.388, 5.975], [6.827, 3.411, 7.769], [8.882, 5.363, 14.566], [0.954, 9.727, 6.422], [6.502, 7.398, 5.426], [4.911, 6.709, 9.839], [2.972, 4.483, 9.135], [2.878, 5.903, 8.331], [8.691, 7.6, 9.743], [0.759, 0.532, 5.437], [5.803, 4.938, 5.978], [9.678, 7.114, 7.43], [5.888, 2.781, 12.109], [4.519, 0.662, 11.449], [9.866, 4.404, 7.59], [3.011, 8.311, 9.221], [5.251, 1.712, 15.031], [4.779, 7.23, 7.264], [6.358, 0.833, 6.41], [8.706, 0.525, 11.162], [8.28, 4.0, 5.581], [10.03, 7.358, 5.867], [0.396, 3.266, 5.482], [7.738, 0.859, 7.309], [6.314, 4.411, 10.096], [0.888, 8.255, 5.741], [6.811, 3.658, 6.172], [10.045, 7.071, 10.511], [2.433, 9.827, 11.254], [4.859, 0.7, 7.127], [0.048, 4.434, 9.041], [1.787, 2.58, 14.51], [9.14, 1.991, 11.748], [3.263, 0.778, 7.561], [5.812, 3.352, 8.994], [3.296, 4.813, 10.704], [3.914, 7.117, 8.607], [10.159, 9.804, 7.444], [5.882, 1.426, 11.191], [6.037, 6.415, 6.622], [4.265, 3.652, 8.588], [7.52, 1.812, 16.447], [5.958, 1.885, 9.639], [1.534, 3.769, 8.979], [4.203, 6.08, 11.17], [0.844, 1.93, 6.287], [7.196, 6.24, 7.78], [6.655, 10.052, 5.429], [10.175, 5.834, 5.3], [2.125, 1.876, 11.385], [0.237, 5.921, 9.634], [2.39, 1.992, 6.85], [0.75, 8.101, 10.712], [3.046, 0.746, 10.772], [7.415, 8.677, 5.824], [9.558, 10.121, 12.184], [9.542, 3.788, 10.119], [3.186, 0.87, 9.161], [9.21, 0.554, 7.956], [8.287, 7.394, 8.199], [6.512, 0.91, 15.534], [6.299, 2.237, 5.566], [8.869, 8.301, 5.179], [2.346, 8.334, 10.722], [10.222, 1.77, 7.487], [7.896, 4.387, 12.155], [7.11, 0.401, 11.418], [6.347, 4.284, 11.705], [7.6, 8.695, 7.466], [9.059, 0.425, 9.574], [2.43, 9.941, 7.09], [9.266, 3.621, 11.705], [5.023, 3.342, 19.294], [9.252, 7.948, 17.086], [6.195, 5.056, 17.204], [6.346, 9.172, 24.27], [3.435, 2.398, 15.544], [4.717, 6.803, 15.366], [2.848, 9.174, 24.272], [1.162, 5.185, 18.879], [9.797, 5.576, 20.611], [9.865, 9.365, 18.309], [9.723, 10.434, 16.494], [4.592, 6.769, 22.268], [2.9, 5.715, 20.634], [4.319, 8.157, 18.146], [4.591, 2.771, 23.844], [9.844, 6.733, 24.229], [1.094, 9.493, 22.459], [2.844, 3.92, 24.282], [7.726, 3.246, 19.133], [6.342, 1.478, 24.215], [10.051, 2.871, 17.109], [2.845, 0.108, 22.738], [1.087, 1.523, 22.259], [6.346, 0.109, 22.742], [4.59, 1.518, 22.258], [1.684, 5.649, 14.905], [9.846, 0.113, 22.745], [9.846, 9.176, 24.277], [10.06, 2.66, 19.817], [4.595, 9.491, 22.453], [8.095, 1.522, 22.263], [4.596, 8.025, 23.848], [1.103, 1.397, 20.149], [8.217, 1.452, 20.082], [1.092, 2.771, 23.849], [3.107, 4.393, 18.769], [6.339, 3.92, 24.272], [1.069, 6.892, 20.067], [8.093, 6.896, 20.219], [9.762, 4.333, 18.635], [8.097, 8.025, 23.849], [6.571, 5.387, 20.609], [6.343, 5.36, 22.748], [2.843, 5.36, 22.754], [4.356, 7.28, 20.271], [4.768, 5.828, 18.946], [1.095, 8.027, 23.854], [9.842, 1.48, 24.219], [6.364, 8.102, 19.961], [2.839, 0.378, 20.716], [9.829, 0.289, 20.633], [9.844, 5.363, 22.755], [8.098, 6.771, 22.267], [2.705, 9.495, 17.902], [1.099, 0.105, 18.575], [2.29, 8.528, 16.106], [8.095, 4.245, 22.462], [8.099, 9.494, 22.456], [2.675, 8.24, 20.208], [2.845, 6.732, 24.225], [8.014, 10.348, 18.724], [2.84, 1.478, 24.21], [1.094, 4.246, 22.467], [6.348, 6.729, 24.219], [6.119, 9.481, 18.35], [4.447, 0.122, 18.7], [4.59, 4.242, 22.457], [8.093, 2.774, 23.849], [9.842, 3.922, 24.281], [4.406, 1.551, 20.135], [2.612, 2.756, 19.92], [1.09, 6.774, 22.271], [9.642, 1.853, 14.571], [4.146, 4.135, 14.78], [3.277, 5.811, 17.069], [5.944, 10.167, 16.489], [9.098, 6.782, 13.596], [4.996, 6.584, 17.224], [3.173, 7.254, 11.676], [10.321, 7.772, 14.413], [6.318, 0.743, 20.548], [7.298, 10.468, 14.468], [1.128, 8.026, 18.265], [9.255, 1.602, 16.245], [9.411, 9.756, 14.278], [0.132, 3.987, 14.947], [5.358, 5.518, 12.2], [9.702, 8.075, 19.968], [2.948, 3.17, 17.26], [6.456, 7.726, 17.046], [4.078, 9.402, 14.069], [0.735, 1.605, 12.879], [3.384, 5.56, 15.263], [0.704, 7.062, 16.294], [8.047, 6.254, 16.439], [1.171, 10.275, 14.064], [5.894, 8.677, 14.806], [10.466, 3.826, 12.752], [7.727, 7.77, 14.12], [9.497, 6.55, 11.938], [8.154, 5.709, 18.605], [2.96, 0.389, 16.288], [10.017, 5.316, 16.828], [2.618, 9.782, 14.871], [6.402, 4.487, 18.981]]}, "run_times": ["melt and quench of 2 cells with the learned potential PET-MAD, 64 runs (177 atoms): 4,263 to 6,006 s each on 4 vCPUs (AMD EPYC).", "r²SCAN relaxation, 127 runs (177 atoms): 154 to 1,325 s each on 16 vCPUs (AMD EPYC, Intel Xeon).", "HSE06 single point, 4 runs (177 atoms): 616 to 988 s each on 16 vCPUs (AMD EPYC, Intel Xeon).", "r²SCAN relaxation (177 atoms): 655 s on 16 vCPUs (Intel Xeon)."]}